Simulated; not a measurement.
{"formula": "Mg2MnF6", "space_group": "P-31m", "property": "relaxed structure and formation energy", "method": {"name": "r²SCAN+U (U = 1.7 eV on Mn)", "program": "dft", "known_error": "On oxides and halides with a U in our tests, it missed measured formation enthalpies by 0.03 eV per atom and volumes by 1% on average. Its competing phases and elements may have used any of our builds. Put on one zero, their energies agreed within 0.13 meV per atom in nine of ten, but about one magnetic run in fifty ended in another state."}, "notes": ["A learned potential took the relaxation's first steps, and DFT finished it. No distortion of lower symmetry was looked for, except any that an order of spins or orbitals brings, so the crystal may be unstable against one.", "The hull is built from a list of measured and predicted phases of these elements, in the same method. Most of those were relaxed by a learned potential and then loosely by DFT, which in a few left the potential's cell as it was.", "The energies of the metals with a U, and of O₂, F₂ and Cl₂, each have a shift that is fitted to measured formation enthalpies.", "In our tests on fluorides of Cr and Co, the method favoured the metal's higher valence by about 0.2 eV per metal atom, which bears on the energy above the hull.", "The formation energy is relative to hcp Mg, Mn's fitted energy and F₂'s fitted energy.", "Our list of phases has no other structure of this formula, so none was compared.", "Its gap is called direct or indirect in the zone of the magnetic cell, which is twice as large as the crystal's primitive cell and folds its bands.", "In our tests on five chlorides and bromides, the gap in r²SCAN with a U was up to 1.5 eV too narrow. We have tested no fluoride, whose gap may be several eV too narrow.", "r²SCAN+U can choose the wrong magnetic order, or give one to a crystal that really has none."], "caution": "Some of these results are doubtful; see the notes after them.", "values": {"formation_energy_eV_per_atom": -3.527, "energy_above_hull_meV_per_atom": 23, "band_gap_eV": 5.05, "gap_is_direct": true, "least_direct_gap_eV": 5.05, "density_g_per_cm3": 3.49, "volume_Å3_per_atom": 11.49, "magnetic_order": "antiferromagnetic", "kind_of_order_is_decided_in_this_method": false, "net_moment_μB_per_formula_unit": 0.0, "dimensions_of_bonding": 3, "is_polar": false, "nearest_neighbours_Å": {"Mg–F": 1.98, "Mn–F": 2.15}, "neighbours": {"Mg": "6 F at 1.98 Å [MgF₆ octahedron, angles 83 to 94°]", "Mn": "6 F at 2.15 Å [MnF₆ octahedron]", "F": "2 Mg at 1.98 Å and 1 Mn at 2.15 Å"}, "shortest_distances_of_other_pairs_Å": {"Mg–Mg": 2.96, "Mg–Mn": 3.73}, "lowest_mixture_of_other_formulas": [{"formula": "MgF2", "space_group": "P4_2/mnm", "share_of_atoms": 0.667, "formation_energy_eV_per_atom": -3.849, "structure_is_from": "the Materials Project"}, {"formula": "MnF2", "space_group": "P4_2/mnm", "share_of_atoms": 0.333, "formation_energy_eV_per_atom": -2.953, "structure_is_from": "the Materials Project"}], "energy_above_that_mixture_meV_per_atom": 23}, "structure": {"cell": {"a": 5.127, "c": 4.545}, "sites": [["Mg", "2c", "1/3", "2/3", 0], ["Mn", "1b", 0, 0, 0.5], ["F", "6k", 0.3454, 0, 0.2315]], "relaxed_in": "r²SCAN+U (U = 1.7 eV on Mn)", "before_relaxation": {"source": "a calculated one from the Alexandria database", "space_group": "P-31m", "cell": {"a": 5.198, "c": 4.62}, "sites": [["Mg", "2c", "1/3", "2/3", 0], ["Mn", "1b", 0, 0, 0.5], ["F", "6k", 0.3445, 0, 0.2306]]}}, "notes_on_the_results": {"notes": ["The lowest orders that were compared lie within 1 meV per magnetic atom of each other, so in this method the crystal would order only below about 10 K, if at all, unless other pairs of spins couple more strongly.", "Through its 6 F, Mg shares edges with 3 Mg, and corners with 6 Mn. Through its 6 F, Mn shares corners with 12 Mg.", "The relaxed crystal is itself among the listed phases, one from Alexandria.", "The magnetic order is undecided, since the lowest states are too close to rank with confidence.", "The gap depends on the order: in r²SCAN+U and on the same k-points, another state, with a net moment of 5.0 μB per formula unit, has a gap that is 0.42 eV narrower.", "Occupations of the d shells' natural orbitals, out of 1 for each spin, with U = 1.7 eV on Mn: Mn, majority 1.00 × 5 and minority 0.06 × 2, 0.02 × 3."]}, "run_times": {"relaxation_and_ground_state": ["The learned potential PET-OMat, first guess at the structure, which DFT may not use (9 atoms): 12 s on 4 vCPUs (Intel Xeon).", "r²SCAN+U single point, 9 runs (spin-polarised): from 4 s (9 atoms, 96 k-points) to 11 s (18 atoms, 48 k-points, light settings) on 4 vCPUs, summing to 63 s.", "r²SCAN+U single point, 3 runs (spin-polarised): from 8 s to 10 s (both of those: 36 atoms, 48 k-points, light settings) on 16 vCPUs (AMD EPYC), summing to 26 s.", "r²SCAN+U relaxation (9 atoms, 96 k-points, spin-polarised, 6 steps): 12 s on 4 vCPUs (Intel Xeon 6975P-C).", "r²SCAN+U single point with band energies, 2 runs (18 atoms, 256 k-points, spin-polarised): 15 s (bands at 3 k-points) and 16 s (bands at 51 k-points) on 4 vCPUs.", "Together these used 15 vCPU-minutes."]}}